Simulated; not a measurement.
{"formula": "RbNd2CuS4", "space_group": "Cmcm", "property": "lattice thermal conductivity", "of": {"temperature_K": 300}, "method": {"name": "the phonons' Boltzmann equation with three-phonon, four-phonon and isotope scattering, and wave-like tunnelling between branches, on forces from r²SCAN", "program": "Our DFT code, phono3py 4.13 and FourPhonon 1.3, with our own scripts for the force constants", "known_error": "In our test of r²SCAN near 300 K on 44 crystals that are bonded in three dimensions, it lay typically 13% above single crystals' measured values and 50% above polycrystals', and one in ten was off by a factor of 2."}, "notes": ["The conductivity is a mean over directions, for the perfect lattice as it is at 0 K, whether or not that survives to this temperature.", "The force constants were fitted to the forces in 86 randomly displaced supercells, with Born charges found by perturbation theory in our DFT code with r²SCAN.", "The strongest bonds set the cubic forces' share, which says little of a loosely held atom.", "The carriers' medians are weighted by the heat that each mode carries, and that of the free path needn't be the product of the other two. These medians follow whichever modes still carry the heat, so more scattering can raise them.", "Branches are counted from the lowest at each wavevector.", "The phonons' mesh has 650 wavevectors, and a listed mode's share of the heat is that of all its equivalent wavevectors together. The modes nearest Γ also stand for the longer waves that the mesh misses, so their shares, and those of the lowest frequencies, depend on the mesh.", "Tunnelling between branches is in the conductivity, and is left out of the shares of the heat and of the medians.", "The 4f levels of Nd, which scatter phonons and hold heat in a real crystal, are left out.", "An element's sites are numbered in the order in which the structure lists them.", "Wavevectors q are in the reciprocal axes of the conventional cell.", "Our tests of these vibrations against measurement had no crystal with a partly filled 4f shell in the core.", "The remaining notes are on the crystal's structure and ground state.", "Nd is calculated as trivalent, with its 4f electrons held in the core, so their moment and levels are left out. Its PAW file is pslibrary's, regenerated with an added f projector that was set by agreement with VASP.", "r²SCAN puts Cu's and Ag's filled d levels too high, so such a compound's gap is typically 0.6 to 1.1 eV too narrow, and can close."], "values": {"conductivity_W_per_m_K": 2.3, "conductivity_by_axis_W_per_m_K": {"a": 3.2, "b": 1.8, "c": 2.0}, "isotopically_pure_conductivity_W_per_m_K": 2.3, "conductivity_in_100_nm_grains_W_per_m_K": 1.6, "conductivity_by_axis_within_one_100_nm_grain_W_per_m_K": {"a": 2.4, "b": 1.1, "c": 1.3}, "frequency_below_which_heat_is_carried_in_100_nm_grains_cm-1": {"50%": 51, "90%": 110}, "percent_of_heat_by_the_lowest_three_branches_in_100_nm_grains": 53, "lattice_thermal_diffusivity_mm2_per_s": 1.5, "isochoric_heat_capacity_MJ_per_m3_K": 1.54, "heat_carriers": {"median_free_path_nm": 36, "median_speed_km_per_s": 2.2, "median_lifetime_ps": 14, "percent_of_heat_capacity_that_carries_half_the_heat": 0.86}, "frequency_below_which_heat_is_carried_cm-1": {"50%": 41, "90%": 93}, "percent_of_heat_by_frequency_cm-1": {"0 to 20": 14, "20 to 40": 35, "40 to 60": 23, "60 to 80": 13, "80 to 100": 7, "100 to 120": 2, "120 to 140": 2, "over 140": 4}, "percent_of_heat_by_branch": {"1": 22, "2": 19, "3": 23, "4": 6, "5": 8, "6": 2, "7 to 48": 21}, "modes_that_carry_the_most_heat": [{"branch": 3, "at": "q = (0, 1/5, 0)", "equivalent_wavevectors": 2, "frequency_cm-1": 19, "speed_km_per_s": 4.1, "lifetime_ps": 95, "percent_of_heat": 3.6}, {"branch": 3, "at": "q = (0, 0, 1/5)", "equivalent_wavevectors": 2, "frequency_cm-1": 22, "speed_km_per_s": 4.4, "lifetime_ps": 66, "percent_of_heat": 3.0}, {"branch": 3, "at": "q = (1/13, 0, 0)", "equivalent_wavevectors": 2, "frequency_cm-1": 30, "speed_km_per_s": 4.6, "lifetime_ps": 35, "percent_of_heat": 2.5}, {"branch": 3, "at": "q = (1/13, 0, 1/5)", "equivalent_wavevectors": 4, "frequency_cm-1": 35, "speed_km_per_s": 4.3, "lifetime_ps": 25, "percent_of_heat": 2.3}, {"branch": 3, "at": "q = (0, 1/5, 1/5)", "equivalent_wavevectors": 4, "frequency_cm-1": 28, "speed_km_per_s": 4.0, "lifetime_ps": 33, "percent_of_heat": 2.2}, {"branch": 1, "at": "q = (0, 1/5, 1/5)", "equivalent_wavevectors": 4, "frequency_cm-1": 15, "speed_km_per_s": 2.2, "lifetime_ps": 97, "percent_of_heat": 2.0}, {"branch": 3, "at": "q = (1/13, 1/5, 0)", "equivalent_wavevectors": 4, "frequency_cm-1": 37, "speed_km_per_s": 4.5, "lifetime_ps": 16, "percent_of_heat": 1.7}, {"branch": 2, "at": "q = (1/13, 1/5, 1/5)", "equivalent_wavevectors": 8, "frequency_cm-1": 24, "speed_km_per_s": 2.6, "lifetime_ps": 27, "percent_of_heat": 1.6}], "heat_capacity_weighted_anharmonic_linewidth_percent_of_frequency": 2.6, "cubic_forces_at_classical_thermal_displacements_percent_of_harmonic": 21, "four_phonon_percent_of_heat_carrying_phonons_scattering": 14, "tunnelling_percent_of_conductivity": 7}, "structure": {"cell": {"a": 4.088, "b": 14.112, "c": 14.05}, "sites": [["Rb", "4c", 0, 0.1054, 0.25], ["Nd", "8f", 0, 0.3653, 0.0612], ["Cu", "4c", 0, 0.8347, 0.25], ["S", "4a", 0, 0, 0], ["S", "4c", 0, 0.4234, 0.25], ["S", "8f", 0, 0.2606, 0.6135]], "relaxed_in": "r²SCAN", "starting_structure": "a measured one from the Crystallography Open Database"}, "ground_state": {"method": "r²SCAN", "program": "our DFT code", "energy_above_hull_meV_per_atom": 0, "magnetic_order_without_4f_moments": "none"}, "notes_on_the_results": {"notes": ["The conductivity would be 19% higher without four-phonon scattering, and 1% lower in the relaxation-time approximation.", "Our own correction for the longest sound waves, which phono3py's mesh samples poorly, gives 11% of the conductivity.", "The grains' walls are taken to scatter every phonon. The conductivity in grains includes 0.16 W/(m K) of tunnelling, which was calculated again with the walls' scattering added to the modes' widths. The values by axis within one grain include tunnelling.", "Tunnelling isn't calculated again for the mean values without four-phonon scattering and with one isotope of each element, but is held at 0.16 W/(m K).", "By the fitted force constants, the lowest optical mode at Γ is 39 cm⁻¹, with 60% of its kinetic energy on Nd, 24% on S (12% on S1 and 10% on S3) and 14% on Rb; and the lowest mode of the waves that double the cell, at q = (0, 0, 1/2), is 25 cm⁻¹, moving the atoms mostly along b, with 55% of its kinetic energy on Nd, 22% on S (11% on S3) and 13% on Rb. Under 40 cm⁻¹ the fit can be off by tens of cm⁻¹, and can hide a weak instability. A mode can be low because its atoms are heavy, so these shares needn't show which atom is held most loosely.", "A separate calculation of its harmonic spectrum, by frozen waves, found no imaginary mode at its own wavevectors."]}, "run_times": {"this_property": ["Drawing of randomly displaced supercells: 2 s on 4 vCPUs (AMD EPYC).", "Our DFT code, r²SCAN single point, 88 runs: from 13 s (80 atoms, 2 k-points) to 2.0 min (80 atoms, 16 k-points) on 16 vCPUs, summing to 38 min.", "Our DFT code, r²SCAN single point, 2 runs (48 atoms, 4 k-points): 27 to 29 s each on 4 vCPUs (AMD EPYC).", "Our DFT code, r²SCAN DFPT permittivity and Born charges with their ground state (16 atoms, 80 k-points, 320-point k-mesh for the field's response in a reduced basis): 5.7 min on 16 vCPUs (AMD EPYC).", "phono3py and FourPhonon, phonon Boltzmann transport with three-phonon scattering and randomly sampled four-phonon processes, after a fit of force constants to given forces (16 atoms, 650 three-phonon q-points): 4.7 min on 16 vCPUs (AMD EPYC).", "Together these used 13 vCPU-hours."]}}